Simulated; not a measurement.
{"material": "amorphous As₄₅Te₂₉Se₂₆", "nominal_atomic_percent": {"As": 45.0, "Se": 26.0, "Te": 29.0}, "how_its_cells_were_made": "A learned potential (a NEP) cooled 6 melts of about 99 atoms (starting temperature 1200 K) at 0.7 K/ps, under 0.3 GPa, and another, PET-MAD, annealed them. VASP, in r²SCAN+rVV10 without spin, then relaxed each glass's atoms and volume at 0 K. The melts were cooled under a load, which was chosen to bring six trial glasses near their measured densities. So fast a quench leaves more disorder than a real glass has, and the composition may really crystallise or unmix.", "cell": "Number 4 of 6. One cell's values scatter about the glass's.", "atoms_in_the_cell": {"As": 44, "Se": 26, "Te": 29}, "structure": {"method": "A learned potential's quench, last relaxed in r²SCAN+rVV10 by our DFT code.", "cubic_cell_side_angstrom": 14.371, "positions_angstrom": {"As": [[11.95, 5.7, 6.16], [10.35, 5.52, 0.69], [0.63, 14.23, 0.71], [5.41, 8.15, 5.08], [12.44, 2.05, 13.74], [2.35, 2.79, 14.31], [3.6, 9.26, 10.43], [3.27, 11.61, 1.73], [7.01, 12.76, 1.82], [9.34, 10.81, 14.17], [12.19, 12.71, 13.61], [9.19, 7.47, 13.8], [14.1, 12.28, 6.71], [9.71, 6.79, 10.28], [3.94, 7.54, 8.61], [2.49, 2.71, 9.17], [8.95, 13.0, 9.87], [1.42, 1.33, 7.37], [3.12, 14.05, 0.93], [6.01, 7.17, 11.52], [1.81, 10.48, 9.06], [10.88, 8.69, 1.72], [1.33, 14.13, 4.56], [6.21, 1.78, 3.21], [0.49, 1.79, 3.44], [10.05, 0.83, 10.12], [8.2, 5.96, 12.08], [1.18, 5.74, 10.34], [2.91, 13.75, 8.09], [7.41, 12.9, 11.82], [8.06, 1.91, 8.79], [8.83, 13.4, 3.37], [1.64, 9.66, 4.4], [13.11, 2.18, 5.22], [13.08, 5.38, 9.74], [7.21, 8.69, 8.83], [0.27, 12.78, 13.1], [3.51, 11.47, 12.65], [8.87, 11.62, 6.7], [5.4, 4.26, 13.63], [8.66, 11.06, 4.28], [9.05, 1.63, 12.23], [0.83, 4.75, 13.87], [14.09, 6.62, 2.5]], "Se": [[10.76, 3.33, 12.48], [3.65, 13.86, 13.0], [8.98, 13.18, 13.69], [8.11, 8.69, 6.7], [1.7, 6.76, 8.25], [1.49, 10.82, 13.87], [14.11, 10.01, 5.89], [7.34, 2.77, 10.91], [6.47, 0.65, 1.17], [7.49, 0.49, 4.76], [8.53, 4.09, 1.18], [11.45, 10.47, 13.01], [4.66, 6.53, 13.4], [7.16, 14.03, 8.57], [4.14, 3.84, 1.26], [12.72, 7.02, 8.02], [4.86, 10.72, 0.09], [13.96, 4.44, 5.73], [12.07, 13.92, 11.56], [4.83, 5.87, 5.87], [3.76, 2.9, 12.38], [1.8, 12.73, 9.98], [10.61, 6.6, 2.86], [4.89, 5.67, 9.97], [1.73, 6.16, 1.24], [4.22, 1.05, 9.25]], "Te": [[13.33, 3.83, 1.09], [6.65, 5.68, 2.33], [11.14, 10.54, 3.55], [11.22, 0.88, 1.47], [10.78, 9.92, 7.38], [0.34, 12.53, 2.72], [7.31, 8.09, 1.14], [11.03, 2.65, 3.58], [4.4, 7.81, 2.76], [0.74, 1.78, 10.98], [6.68, 5.1, 7.44], [11.92, 6.74, 11.7], [14.1, 9.62, 10.47], [0.99, 7.14, 4.74], [7.46, 10.26, 12.27], [13.58, 1.17, 8.72], [9.48, 9.54, 10.17], [3.95, 0.73, 4.46], [12.29, 13.43, 5.02], [3.56, 9.71, 6.24], [2.52, 3.22, 4.3], [5.63, 10.83, 9.25], [5.15, 12.22, 3.63], [12.47, 11.88, 8.73], [13.52, 8.87, 1.34], [10.41, 3.77, 7.13], [10.17, 13.98, 6.7], [8.46, 4.55, 5.33], [1.29, 7.82, 11.95]]}}, "density": {"method": "The volume that VASP's r²SCAN+rVV10 gave after the learned potential's quench.", "known_error": "It was about 4% under the measured density in 32 chalcogenide glasses and films.", "g_per_cm3": 5.06}, "thermal_conductivity": {"method": "Calculated by the harmonic theory of Allen and Feldman, in r²SCAN+rVV10 without spin, by our plane-wave PAW DFT code. That relaxed the cell's atoms again at its volume, to 0.003 eV/Å, and found its force constants by perturbation theory, at 300 eV and Γ. They were interpolated to 4×4×4 wavevectors. The long-ranged forces of the Born charges are left out in this cell, where the filled and empty levels at that k-point, which may be a defect's, lie within 0.5 eV, and the levels there are smeared by 0.05 eV. A mode's diffusivity sums its couplings to the others by the heat flux, and we gave that sum's delta function a Gaussian's standard deviation of 0.35 meV, which is four spacings of the lower half of the modes. The modes have Bose–Einstein statistics, and the structure is frozen at every temperature. Anharmonicity, the long free paths of sound waves, any electrons' heat and a film's interfaces are left out.", "known_error": "It usually reads low, and it failed its check on changes. For about 35 chalcogenide glasses and films at room temperature, it gave a median of about 0.75 of the measured value, and 0.6 to 1.15 for eight in ten. Most bulk selenides read about 0.7, as did Ge₂Sb₂Te₅, the best-measured film, while one laboratory's films and two Te-rich glasses mostly read high. It followed the changes among bulk Ge–Ga–Se glasses, but among like tellurides it did worse than assuming none. Other temperatures are unchecked, and many such glasses soften or crystallise below 600 K.", "at_300_k_w_per_m_k": 0.134, "along_x_y_and_z_at_300_k_w_per_m_k": [0.169, 0.112, 0.12], "by_temperature_w_per_m_k": {"100 K": 0.125, "150 K": 0.13, "200 K": 0.132, "250 K": 0.133, "300 K": 0.134, "400 K": 0.134, "500 K": 0.135, "600 K": 0.135}}, "run_times": ["r²SCAN+rVV10 relaxation, perturbation theory and Allen–Feldman sums in our DFT code (99 atoms): 912 s on 16 vCPUs (AMD EPYC)."]}